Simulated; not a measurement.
{"formula": "K4ZnW3O12", "space_group": "P-1", "property": "refractive index and optical absorption", "method": {"name": "r²SCAN by independent particles, moved to HSE06's gap, without excitons, local fields, phonons or spin–orbit coupling", "program": "dft", "known_error": "In our tests on 54 crystals with direct gaps over 1.2 eV, it missed the refractive index measured below the gap by 3% on average, while Abbe numbers were about a quarter too high, and absorption near the edge was often only half the measured."}, "notes": ["If p, d or f levels of W form a band edge, spin–orbit coupling mixes them, which can brighten a weak or forbidden transition, though not one that parity forbids, and can shrink the spread between polarisations.", "The onsets share the error of HSE06's gap. In our tests on 35 oxides of early transition metals to which it gave over 4 eV, HSE06's gap was always wider than the measured one, mostly an edge of absorption, by 1.0 eV on average.", "Coordinates of k are in the reciprocal axes of the conventional cell.", "The remaining notes are on the crystal's structure and ground state.", "In a wide-gap oxide of Ti, V, Nb, Ta, Mo or W, the gap in r²SCAN is typically 0 to 15% below the measured edge of absorption, by our tests."], "values": {"refractive_index_at_long_wavelengths": 1.73, "electronic_permittivity": 3.0, "refractive_index_at_589_nm": 1.76, "refractive_index_at_589_nm_by_polarisation": {"at 50° from a": 1.75, "at 15° from c": 1.76, "at 35° from b": 1.77}, "birefringence_at_long_wavelengths": 0.014, "birefringence_at_589_nm": 0.015, "abbe_number": 41, "onset_of_direct_absorption_at_1_per_μm_eV": 6.18, "onset_above_band_gap_eV": 0.06, "onset_of_direct_absorption_at_10_per_μm_eV": 6.43, "direct_absorption_at_589_nm_per_μm": 0, "efficiency_of_an_ideal_solar_cell_0.5_μm_thick_by_direct_absorption_percent": 0.0}, "structure": {"cell": {"a": 7.864, "b": 9.845, "c": 10.036, "alpha": 94.66, "beta": 106.29, "gamma": 105.76}, "sites": [["K", "1a", 0, 0, 0], ["K", "1d", 0.5, 0, 0], ["K", "2i", 0.1385, 0.8842, 0.5662], ["K", "2i", 0.2479, 0.4744, 0.5311], ["K", "2i", 0.2898, 0.7793, 0.2412], ["Zn", "2i", 0.3352, 0.4452, 0.1347], ["W", "2i", 0.1109, 0.6059, 0.8485], ["W", "2i", 0.2686, 0.2677, 0.8224], ["W", "2i", 0.3789, 0.1869, 0.363], ["O", "2i", 0.0561, 0.2699, 0.703], ["O", "2i", 0.0951, 0.6279, 0.6726], ["O", "2i", 0.1147, 0.4991, 0.1496], ["O", "2i", 0.1775, 0.7773, 0.9516], ["O", "2i", 0.2074, 0.1315, 0.4462], ["O", "2i", 0.2649, 0.271, 1.0027], ["O", "2i", 0.2845, 0.5203, 0.9135], ["O", "2i", 0.2832, 0.094, 0.7868], ["O", "2i", 0.3363, 0.0559, 0.2151], ["O", "2i", 0.3779, 0.36, 0.3156], ["O", "2i", 0.3989, 0.788, 0.5145], ["O", "2i", 0.4663, 0.3777, 0.7805]], "relaxed_in": "r²SCAN", "starting_structure": "a measured one from the Crystallography Open Database"}, "ground_state": {"method": "r²SCAN", "program": "dft", "energy_above_hull_meV_per_atom": 7, "magnetic_order": "none"}, "notes_on_the_results": {"notes": ["Every transition is moved up by 1.14 eV, which makes the least direct gap 6.18 eV, as in HSE06. The band gap in HSE06 is 6.13 eV, and without phonons nothing is absorbed between the two.", "The transition across r²SCAN's least direct gap, at the zone-boundary point k = (0.5, 0, −0.5), is weak: its Kane energy 2|p|²/m is 0.33 eV, as a mean over polarisations. The first transition at that point whose mean Kane energy is 1 eV or more lies 0.60 eV higher.", "Some polarisation reaches 1 per μm at 6.18 eV, and at 6.42 eV all of them do, a spread of 0.24 eV. The first polarisation lies at 13° from a and the last at 39° from c, 66° apart. In between, the strongest absorption falls back to 1.9 per μm, at 6.36 eV.", "Up to 13 eV, the mean ε₂, smoothed by 0.1 eV, has peaks of 4.9 at 7.2 eV, 3.9 at 8.9 eV and 3.7 at 10.2 eV."]}, "run_times": {"this_property": ["HSE06 single point with band energies (40 atoms, 12 k-points, bands at 6 k-points): 58 s on 32 vCPUs (AMD EPYC).", "r²SCAN single point with independent-particle optics (40 atoms, 36 k-points, 332 bands, k·p interpolation between the k-points): 1.9 min on 16 vCPUs (AMD EPYC).", "r²SCAN single point with independent-particle optics (40 atoms, 36 k-points, 1 k-point for the optics, 114 empty bands): 51 s on 16 vCPUs (AMD EPYC).", "Together these used 74 vCPU-minutes."]}}